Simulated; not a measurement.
{"formula": "CaVF6", "space_group": "P-1", "property": "orbital make-up of the electronic states", "method": {"name": "r²SCAN+U (U = 1 eV on V), with Löwdin's projections of the states", "program": "our DFT code", "known_error": "In our tests on eleven compounds of Cr to Ni, VASP's U, which acts on other orbitals than our DFT code's, gave the d states 1 to 9 points more of the valence edge, in one made the lowest empty state another band's, and moved the d states' centre up by up to 0.4 eV and the anion's p down by up to 0.6 in the five where those were compared, while another choice of orbitals often changes a share by 10 to 60% of itself."}, "notes": ["Our DFT code projects the states on free atoms' orbitals, made orthogonal by Löwdin's method, and our own script averages over energy, so counts and shares are approximate.", "A shell's centre is the mean energy of the middle 80% of its filled states, over all its element's atoms, and its marks are the means around their 10% and 90% points. Its count includes its share of the bonds, so a formally empty shell has one too.", "What a shell has below the lowest energy that is counted, as in the 2s bands of N, O and F, is left out, so its count can be short.", "Energies are from the valence-band top, and states are counted down to −12 eV. A shell may have gaps between its marks, so its centre is a mean and needn't be a level. Weight in a distant band can pull a mark far out, and the centre too.", "The U lowers the filled states of the shell that it acts on and raises the empty ones, so these figures depend on its size.", "The shares of the highest filled and the lowest empty state are means over any states that are degenerate with them. Those within 0.3 eV can differ, since a flatter band nearby can outweigh that state.", "The rest of the states lies in shells that aren't named, such as most elements' outer s, or in no orbital, as between the atoms. Most metals' empty p shells aren't projected on, so their neighbours' counts and shares take in part of that weight.", "The empty d shell of Ca is projected on for the shares, and not for the counts.", "The d shell of Ca is wide enough to take in part of the neighbours' states, so its weight in the filled states can be too high.", "The remaining notes are on the crystal's structure and ground state.", "The crystal's structure is within 0.1 Å of space group R-3.", "In our tests on five chlorides and bromides, the gap in r²SCAN with a U was up to 1.5 eV too narrow. We have tested no fluoride, whose gap may be several eV too narrow.", "r²SCAN+U can choose the wrong magnetic order, or give one to a crystal that really has none.", "A U can give moments to a compound with one d electron that really has none, as it does the metal SrVO₃, and VO₂, whose ions really pair.", "With a U, an order of the d orbitals can distort a crystal far more than it really does."], "caution": "The crystal's structure or ground state is in some doubt; see the notes after the results.", "values": {"filled_shells": {"V 3d": {"electrons_per_atom": 2.7, "centre_eV": -4.21, "lower_mark_eV": -6.0, "upper_mark_eV": 0.0}, "F 2p": {"electrons_per_atom": 5.6, "centre_eV": -4.04, "lower_mark_eV": -5.6, "upper_mark_eV": -2.9}}, "shares_within_0.3_eV_of_the_valence_band_top_percent": {"V 3d": 70, "F 2p": 28, "Ca 3d": 1, "the rest": 2}, "shares_within_0.3_eV_of_the_conduction_band_bottom_percent": {"V 3d": 79, "F 2p": 18, "Ca 3d": 1, "the rest": 2}, "shares_of_the_highest_filled_state_percent": {"V 3d": 69, "F 2p": 29, "the rest": 2}, "shares_of_the_lowest_empty_state_percent": {"V 3d": 80, "F 2p": 15, "Ca 3d": 3, "the rest": 2}, "other_spins_edge_below_the_valence_band_top_eV": 2.72, "other_spins_edge_above_the_conduction_band_bottom_eV": 0.73, "top_and_bottom_have_opposite_spins": false}, "structure": {"cell": {"a": 5.362, "b": 5.362, "c": 5.699, "alpha": 62.13, "beta": 62.45, "gamma": 60.53}, "sites": [["Ca", "1a", 0, 0, 0], ["V", "1h", 0.5, 0.5, 0.5], ["F", "2i", 0.1669, 0.3909, 0.7204], ["F", "2i", 0.2789, 0.8379, 0.2733], ["F", "2i", 0.3843, 0.7168, 0.7278]], "relaxed_in": "r²SCAN+U (U = 1 eV on V)", "starting_structure": "a calculated one from the Materials Project"}, "ground_state": {"method": "r²SCAN+U", "program": "our DFT code", "energy_above_hull_meV_per_atom": 0, "magnetic_order": "ferromagnetic", "kind_of_order_is_decided_in_this_method": false}, "notes_on_the_results": {"notes": ["The remaining notes are on the crystal's structure and ground state.", "The crystal's relaxation began in space group R-3 with 8 atoms in the primitive cell, and didn't keep that symmetry.", "The magnetic order is undecided, since the lowest states are too close to rank with confidence.", "The gap depends on the order: in r²SCAN+U and on the same k-points, another state, with opposed spins and no net moment, has a gap that is 0.07 eV wider.", "The electrons with a U may settle in several states, and this is the lowest that a search found in this cell."]}, "run_times": {"this_property": ["Our DFT code, r²SCAN+U single point with density of states, 2 runs (8 atoms, 180 k-points, 2,028-point k-mesh for the density of states, spin-polarised): 49 to 69 s each on 16 vCPUs (AMD EPYC).", "Of these, the runs added for the analysis of the shells (methods run: r²SCAN+U) used 13 vCPU-minutes.", "Of these, the runs added for the analysis of the band edges (methods run: r²SCAN+U) used 18 vCPU-minutes.", "A calculation may also rest on runs that weren't added for it."]}}